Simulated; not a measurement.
{"material": "amorphous Si₉₄Y₆ oxynitride with 78% N", "family": "silicate glasses and oxynitrides", "design": {"base": "Si", "second": "Y", "second_percent": 6, "third": null, "third_percent": 0, "fourth": null, "fourth_percent": 0, "nitrogen": 78}, "nominal_atomic_percent": {"N": 45.73, "O": 12.9, "Si": 38.89, "Y": 2.48}, "method": "The learned potential PET-MAD-S 1.6 cooled 6 melts of about 100 atoms (starting temperature 3700 to 4000 K) at 82 to 89 K/ps, with its pressure corrected to DFT's, to 45% of their starting temperature, and then to 300 K in a few ps. r²SCAN+rVV10 then relaxed each glass's atoms and volume at 0 K. Springs kept the hot anions from pairing. So fast a quench leaves more disorder than a real glass has, and the composition may really crystallise or unmix. VASP then calculated the cells in r²SCAN+rVV10 at one k-point, without spin. A cell counts as relaxed if no force is over 0.15 eV/Å. A learned potential proposes how the ions follow a strain or a field, and directions in which it slides are pinned. That can leave one cell's modulus a fifth too high. The moduli are Voigt's averages, an upper bound. Neighbours are counted within 1.32 times the cation's usual distance to its three nearest anions, and their means are over the cations. The mean bond length averages each kind of bond's median. The formation energy is from the elements' crystals and molecules, whose runs had their own cutoff and k-meshes, with no correction. The electrons' responses are plain r²SCAN's. The spectrum is of independent electrons on a finer mesh, with the empty bands raised by HSE06's shift. Tauc's line is fitted where α is 30,000 to 200,000 per cm, and no gap is given where it ends well below the cells' lowest transitions. The index is at 633 nm, from ε∞ in a finite field, with that spectrum's dispersion.", "check_against_measurements": {"summary": "Against measurements on dense films and bulk glasses of oxides and oxynitrides, this method's mean error, and its root-mean-square error in a change, were: density 1% low and 5% (45 cases); Young's modulus 18% low and 21% (29 cases); index 1% high and 3% (34 cases); dielectric constant κ 3% low and 37% (76 cases); Tauc gap 13% low and 23% (31 cases, and 1 with no value). Over amorphous materials of all sorts, they were 1% high and 2% for 50 bond lengths, and 1% high and 13% for 53 coordination numbers. No formation energy or thermal conductivity was compared.", "properties": {"density": {"bar": "met", "least_change_taken_as_resolved": "12%"}, "Young's modulus": {"bar": "missed, with an error in a change of 21% (23% among films), against a bar of 11% and 64% for predicting no change", "least_change_taken_as_resolved": "26%"}, "refractive index": {"bar": "missed, with an error in a change of 4.1% among films, against a bar of 3.5% and 19% for predicting no change", "least_change_taken_as_resolved": "7%"}, "dielectric constant κ": {"bar": "missed, with an error in a change of 37% (45% among films), against a bar of 15% and 90% for predicting no change", "least_change_taken_as_resolved": "45%"}, "Tauc gap": {"bar": "missed, with an error in a change of 23%, against a bar of 9% and 39% for predicting no change", "least_change_taken_as_resolved": "26%"}, "mean bond length": {"bar": "missed, with an error in a change of 2.7% among films, against a bar of 2% and 22% for predicting no change", "least_change_taken_as_resolved": "4%"}, "mean coordination number": {"bar": "missed, with an error in a change of 13% (15% among films), against a bar of 10% and 69% for predicting no change", "least_change_taken_as_resolved": "17%"}}}, "density_g_per_cm3": {"mean": 3.122, "standard_error": 0.042, "cells": 6}, "youngs_modulus_gpa": {"mean": 215.808, "standard_error": 7.957, "cells": 6}, "refractive_index": {"mean": 1.962, "standard_error": 0.013, "cells": 4}, "static_dielectric_constant": {"mean": 8.19, "standard_error": 0.301, "cells": 4}, "tauc_gap_ev": {"mean": 4.486, "standard_error": 0.128, "cells": 4}, "mean_coordination": {"mean": 4.13, "standard_error": 0.033, "cells": 6}, "mean_bond_length_angstrom": {"mean": 1.788, "standard_error": 0.01, "cells": 6}, "formation_energy_ev_per_atom": {"mean": -1.487, "standard_error": 0.019, "cells": 6}, "reuss_lower_bound_on_youngs_modulus_gpa": 209.061, "neighbours": {"N": {"Si": {"number": 2.828, "median_distance_angstrom": 1.74}, "Y": {"number": 0.253, "median_distance_angstrom": 2.409}}, "O": {"Si": {"number": 1.987, "median_distance_angstrom": 1.647}, "Y": {"number": 0.338, "median_distance_angstrom": 2.386}}, "Si": {"N": {"number": 3.328, "median_distance_angstrom": 1.74}, "O": {"number": 0.659, "median_distance_angstrom": 1.647}}, "Y": {"N": {"number": 4.6, "median_distance_angstrom": 2.409}, "O": {"number": 1.733, "median_distance_angstrom": 2.386}}}, "spectrum": {"note": "Near and below the gap it includes the defect states that so fast a quench leaves.", "photon_energy_ev": [3.5, 4.0, 4.5, 5.0, 5.5, 6.0, 6.5, 7.0, 7.5], "epsilon_2": [0.015, 0.028, 0.067, 0.167, 0.396, 0.798, 1.292, 1.766, 2.311]}, "notes_on_the_results": {"remarks": ["HSE06's highest filled and lowest empty levels at Γ, which may be a defect's, lie 3.56, 3.14, 4.36, 3.59 eV apart in the cells. It puts the six levels on each side of the gap 0.94 eV further apart, on average, than r²SCAN does.", "Tauc's line is fitted to the cells' mean r²SCAN spectrum of independent electrons, raised by that much, where α is 30,000 to 200,000 cm⁻¹. α first reaches 10,000 cm⁻¹ at 4.75 eV and 100,000 cm⁻¹ at 6.00 eV.", "The cells' own indices are 1.970, 1.931, 1.994, 1.954, and those cells' mean density is 3.129 g/cm³."]}, "run_times": ["melt and quench on the learned potential PET-MAD-S 1.6 (with VASP's single points, to correct its pressure), 6 runs (97 to 104 atoms): 3,525 to 8,455 s each on 4 vCPUs (AMD EPYC, Intel Xeon).", "r²SCAN+rVV10 relaxation in VASP, 6 runs (97 to 104 atoms): 197 to 677 s each on 16 vCPUs (AMD EPYC, Intel Xeon).", "r²SCAN response to a field in VASP, 4 runs (97 to 104 atoms): 848 to 1,263 s each on 16 vCPUs (AMD EPYC, Intel Xeon).", "r²SCAN+rVV10 force constants in VASP, 4 runs (97 to 104 atoms): 382 to 638 s each on 16 vCPUs (AMD EPYC, Intel Xeon).", "r²SCAN+rVV10 elastic constants in VASP, 6 runs (97 to 104 atoms): 753 to 844 s each on 16 vCPUs (AMD EPYC, Intel Xeon).", "HSE06 levels in VASP, 4 runs (97 to 104 atoms): 125 to 232 s each on 16 vCPUs (AMD EPYC, Intel Xeon).", "r²SCAN optical spectrum in VASP, 4 runs (97 to 104 atoms): 355 to 793 s each on 16 vCPUs (AMD EPYC, Intel Xeon)."]}